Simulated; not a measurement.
{"formula": "V6CoAs", "space_group": "Pm-3", "property": "electric field gradients and quadrupole couplings", "method": {"name": "r²SCAN", "program": "dft", "known_error": "In our tests on 74 crystals, none a known magnet or with a U, 83 quadrupole couplings lay typically 10% from the measured ones, but small ones can be far off, and in four salts with nearly degenerate d orbitals Fe's Mössbauer splittings were mostly 1.6 to 3 times too large."}, "notes": ["The gradients are for atoms at rest. Vzz is the tensor's principal value of largest size. A coupling is the size of eQVzz/h, for the isotope's tabulated quadrupole moment Q (Stone, IAEA, INDC(NDS)-0833, 2021).", "The gradients are those of the magnetic state, whose order, uneven filling of the orbitals or slight distortion can give a site a gradient or an asymmetry that the structure's symmetry forbids. Where it makes a site's atoms differ, the largest is given. An NQR line leaves out the hyperfine field of that order, which would split it.", "The remaining notes are on the crystal's structure and ground state.", "r²SCAN puts the magnetic metals Cr, Fe and Co too low in energy beside many of their compounds, so one that has been made can seem unstable, most of all where that element is among its competing phases.", "r²SCAN can give a metal moments that are too large, or that the real one lacks, and can choose the wrong order."], "caution": "The crystal's structure or ground state is in some doubt; see the notes after the results.", "values": {"sites": {"V": {"Vzz_1e21_V_per_m2": -3.86, "asymmetry": 0.07, "Vzz_axis": "along ⟨100⟩", "isotope": "51V", "quadrupole_coupling_size_MHz": 4.85, "highest_NQR_line_MHz": 1.04}, "Co": {"Vzz_1e21_V_per_m2": 0.0}, "As": {"Vzz_1e21_V_per_m2": 0.0}}}, "structure": {"cell": {"a": 4.677}, "sites": [["V", "6f", 0.2443, 0, 0.5], ["Co", "1a", 0, 0, 0], ["As", "1b", 0.5, 0.5, 0.5]], "relaxed_in": "r²SCAN", "starting_structure": "a calculated one from the Open Quantum Materials Database"}, "ground_state": {"method": "r²SCAN", "program": "dft", "energy_above_hull_meV_per_atom": 62, "magnetic_order": "ferromagnetic", "kind_of_order_is_decided_in_this_method": false}, "notes_on_the_results": {"notes": ["Among the atoms of V, Vzz lies along 3 different directions.", "By Löwdin's projections, V's d orbitals hold 4.08 electrons, and dxy + dx²−y² − (dxz + dyz)/2 − dz² is +0.08, with z along the axis of Vzz. These counts move charge from anions to cations, so they compare only between sites with like neighbours, and to about 0.03 electron. A positive imbalance makes Vzz more positive, but uneven p orbitals, which aren't counted, often outweigh it.", "The remaining notes are on the crystal's structure and ground state.", "The magnetic order is undecided, since the lowest states are too close to rank with confidence."]}, "run_times": {"this_property": ["r²SCAN single point with electric field gradients, 2 runs (8 atoms, spin-polarised): 36 s (2,000 k-points) and 61 s (4,000 k-points) on 16 vCPUs (AMD EPYC).", "r²SCAN single point (8 atoms, 864 k-points, spin-polarised): 65 s on 4 vCPUs (AMD EPYC).", "Together these used 30 vCPU-minutes."]}}